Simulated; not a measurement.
{"formula": "CaCl2", "space_group": "Pnnm", "property": "band gap under pressure", "method": {"name": "r²SCAN+rVV10, from cells of slightly less and more volume with the shape and atoms relaxed, at 0 K", "program": "dft", "known_error": "In our tests of r²SCAN on nine mostly stiff crystals without moments, the gap's dE/d ln V was on average 1.0 eV from the measured one and its dE/dP 7 meV per GPa, though a soft crystal's error per GPa can be many times that."}, "notes": ["The remaining notes are on the crystal's structure and ground state.", "A real form can lie above another if it is made at high pressure or temperature. DFT can also misrank two forms, as r²SCAN puts rutile above anatase, and hcp Co above bcc.", "The gap of a halide in r²SCAN+rVV10 is typically 25 to 35% too narrow, by our tests."], "caution": "Some of these results are doubtful; see the notes after them.", "values": {"gap_slope_with_pressure_meV_per_GPa": null, "gap_slope_with_log_volume_eV": null, "least_direct_gap_slope_with_log_volume_eV": null, "hydrostatic_bulk_modulus_GPa": 28.4}, "structure": {"cell": {"a": 6.16, "b": 6.463, "c": 4.124}, "sites": [["Ca", "2a", 0, 0, 0], ["Cl", "4g", 0.2628, 0.3402, 0]], "relaxed_in": "r²SCAN+rVV10", "starting_structure": "a measured one from the Crystallography Open Database"}, "ground_state": {"method": "r²SCAN+rVV10", "program": "dft", "energy_above_hull_meV_per_atom": 10, "band_gap_eV": 6.03, "magnetic_order": "none"}, "notes_on_the_results": {"notes": ["With 2% less and more volume (steps of 0.02 in ln V), and the shape and atoms relaxed, the pressure changes by +0.59 and −0.55 GPa, which is a bulk modulus of 28.4 GPa. Each 1% of volume changes a by 0.47%, b by 0.24% and c by 0.29%.", "The r²SCAN+rVV10 gap changes by −39 meV when squeezed and by −20 meV when stretched. Those make no single slope. The squeezed side alone gives a dE/d ln V of 1.94 eV and the stretched side −1.02, and neither counts as a result.", "The least direct gap changes by −39 meV when squeezed and by −16 meV when stretched. Those make no single slope. The squeezed side alone gives a dE/d ln V of 1.94 eV and the stretched side −0.78, and neither counts as a result.", "The remaining notes are on the crystal's structure and ground state.", "The crystal lies 10 meV per atom above another structure of this formula, one built by analogy in space group Pbca."]}, "run_times": {"this_property": ["r²SCAN+rVV10 relaxation in a fixed cell, 8 runs (6 atoms, 240 k-points): from 5 s (2 steps) to 9 s (3 steps) on 16 vCPUs (AMD EPYC), summing to 56 s.", "r²SCAN+rVV10 single point with band energies, 3 runs (6 atoms, 54 k-points): from 8 s (bands at 57 k-points) to 9 s (bands at 58 k-points) on 4 vCPUs (AMD EPYC), summing to 26 s.", "Together these used 17 vCPU-minutes."]}}